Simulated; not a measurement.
{"formula": "BaPt3Au2", "space_group": "P6/mmm", "property": "Mössbauer parameters", "of": {"nucleus": "197Au"}, "method": {"name": "r²SCAN", "program": "dft", "known_error": "Those of linear gold(I) were 11 to 38% too small, and those of square-planar gold(III) up to 1.9 mm/s off, most of all where the measured one is near zero."}, "notes": ["Spin–orbit coupling is left out, which can move the gradients at and beside Pt and Au. In our tests it moved some heavy elements' by next to nothing, and Bi's in Bi₂Se₃ by over half.", "The line was fitted to shifts from −1.47 to +2.45 mm/s, so one outside that range may be further off."], "structure": {"cell": {"a": 5.613, "c": 4.466}, "sites": [["Ba", "1a", 0, 0, 0], ["Pt", "3g", 0.5, 0, 0.5], ["Au", "2c", "1/3", "2/3", 0]], "relaxed_in": "r²SCAN", "starting_structure": "a calculated one from the Open Quantum Materials Database"}, "values": {"sites": {"Au": {"isomer_shift_mm_per_s": null, "quadrupole_splitting_mm_per_s": -3.41, "Vzz_1e21_V_per_m2": -32.2, "asymmetry": 0, "Vzz_axis": "along c"}}}, "ground_state": {"method": "r²SCAN", "program": "dft", "energy_above_hull_meV_per_atom": 3, "magnetic_order": "none"}, "notes_on_the_results": {"notes": ["The parameters are for atoms at rest. Velocities are for the γ ray of 77.3 keV. The splitting has the sign of eQVzz, for the ground level's tabulated quadrupole moment Q of +547 mb (Stone, IAEA, INDC(NDS)-0833, 2021).", "At Au the isomer shift comes out as +2.69 mm/s.", "By Löwdin's projections in the DFT code, Au's d orbitals hold 9.65 electrons, and dxy + dx²−y² − (dxz + dyz)/2 − dz² is +0.08, with z along the axis of Vzz. These counts move charge from anions to cations, so they compare only between sites with like neighbours, and to about 0.03 electron. A positive imbalance makes Vzz more positive, but uneven p orbitals, which aren't counted, often outweigh it.", "The isomer shift is against a source in Pt, from the density at the nucleus by a straight line that is fitted to the measured shifts of 12 sites. It misses those by nearly a fifth of their range, so the shift isn't given as a value."]}, "run_times": {"this_property": ["r²SCAN single point with electric field gradients (6 atoms, 4,050 k-points): 92 s on 4 vCPUs (Intel Xeon).", "r²SCAN single point with electric field gradients on a coarser k-mesh as a check (6 atoms, 2,016 k-points): 31 s on 4 vCPUs (Intel Xeon).", "r²SCAN single point (6 atoms, 891 k-points): 17 s on 4 vCPUs (AMD EPYC).", "Together these used 9.3 vCPU-minutes."]}}